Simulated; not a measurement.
{"formula": "Sr4Se3S", "space_group": "R-3m", "property": "phonon spectrum", "method": {"name": "harmonic phonons by finite displacements in r²SCAN+rVV10", "program": "The DFT code for the forces and phonopy 4.13 for the interpolation, with our own scripts for the force constants and sums", "known_error": "In our tests of r²SCAN on insulators without moments, the highest optical frequency at Γ, without any longitudinal shift, was typically 1.3% from the measured one (91 crystals) and the entropy at 298 K 1.2% (62), with nine in ten within about 6 and 4%, but one soft polar mode was 30% too low."}, "notes": ["The force constants are from frozen waves at 4 distinct wavevectors, on a superlattice that is at least 8 Å across.", "The LO–TO splitting is from Born charges and ε∞ found by perturbation theory with r²SCAN.", "The optical frequencies at Γ are without the shift of the longitudinal modes.", "On a superlattice under 10 Å across the displacements may be off by 5% or more, since it has few of the long waves on which they rest.", "The sums over the modes are given whether or not the crystal survives to each temperature, and leave out anharmonicity and thermal expansion.", "An instability between the calculated wavevectors could be missed, as could a weak one to a uniform strain.", "The Debye temperature is that of a Debye spectrum with the same mean frequency, and can lie far from the usual one, which rests on the sound waves.", "The dispersion's lines are in the reciprocal axes of the conventional cell, and run from Γ up to the wave that doubles the primitive cell. A point with * is interpolated, which is least sure for the lowest branches, and can make a real mode imaginary. At ζ = 0 the longitudinal modes have their shift for that direction. On a superlattice under 10 Å across, a low mode with * can be off by half or more, as one was in our test of HfVGe.", "Wavevectors q are in the reciprocal axes of the conventional cell.", "The remaining notes are on the crystal's structure and ground state.", "The gap in r²SCAN+rVV10 is typically 20 to 30% too narrow, by our tests."], "values": {"has_imaginary_modes": false, "highest_frequency_cm-1": 263, "optical_frequencies_at_gamma_cm-1": [65, 65, 69, 69, 93, 100, 105, 105, 125, 125, 137, 137, 142, 142, 146, 170, 173, 182, 182, 201, 245], "highest_longitudinal_frequency_at_gamma_cm-1": 263, "frequencies_at_zone_boundary_cm-1": {"q = (0, 0, 3/2)": [34, 34, 36, 36, 48, 52, 90, 90, 94, 94, 128, 128, 131, 135, 135, 142, 142, 143, 182, 182, 187, 194, 208, 263], "q = (0, 1/2, 1)": [71, 72, 82, 91, 99, 105, 105, 105, 113, 117, 120, 127, 138, 139, 146, 149, 151, 155, 157, 161, 173, 186, 193, 224], "q = (1/2, 0, 1/2)": [72, 80, 81, 87, 95, 102, 103, 107, 111, 118, 123, 128, 137, 141, 146, 149, 152, 153, 155, 165, 170, 186, 193, 225]}, "dispersion_cm-1": {"(ζ, 0, 0)": {"ζ = 0": [0, 0, 0, 65, 65, 69, 69, 93, 100, 105, 105, 125, 125, 137, 137, 142, 146, 161, 170, 173, 182, 201, 236, 245], "ζ = 3/8*": [69, 69, 79, 89, 89, 93, 102, 105, 113, 125, 127, 131, 135, 138, 142, 146, 146, 152, 154, 166, 176, 186, 197, 228], "ζ = 3/4*": [57, 59, 66, 68, 84, 85, 98, 100, 104, 115, 122, 124, 137, 138, 142, 146, 152, 155, 161, 163, 181, 184, 211, 235], "ζ = 9/8*": [33, 36, 48, 59, 64, 79, 81, 90, 95, 102, 124, 125, 133, 137, 143, 144, 144, 156, 165, 177, 183, 190, 229, 240], "ζ = 3/2": [71, 72, 82, 91, 99, 105, 105, 105, 113, 117, 120, 127, 138, 139, 146, 149, 151, 155, 157, 161, 173, 186, 193, 224]}, "(ζ, ζ, 0)": {"ζ = 0": [0, 0, 0, 65, 65, 69, 69, 93, 100, 105, 105, 125, 125, 137, 137, 142, 146, 161, 170, 173, 182, 201, 236, 245], "ζ = 1/6*": [63, 73, 73, 77, 83, 88, 95, 100, 106, 125, 126, 128, 131, 137, 141, 146, 151, 153, 160, 161, 178, 187, 207, 231], "ζ = 1/4*": [82, 82, 88, 95, 96, 99, 104, 107, 116, 118, 120, 129, 135, 142, 142, 146, 152, 154, 158, 159, 162, 192, 197, 218], "ζ = 1/3*": [90, 90, 92, 92, 96, 101, 102, 106, 128, 129, 129, 130, 131, 140, 140, 142, 149, 154, 155, 156, 157, 193, 205, 205], "ζ = 1/2": [71, 72, 82, 91, 99, 105, 105, 105, 113, 117, 120, 127, 138, 139, 146, 149, 151, 155, 157, 161, 173, 186, 193, 224]}, "(0, 0, ζ)": {"ζ = 0": [0, 0, 0, 65, 65, 69, 69, 93, 100, 105, 105, 125, 125, 137, 137, 142, 142, 165, 173, 182, 182, 201, 206, 263], "ζ = 3/8*": [9, 9, 12, 59, 59, 74, 74, 85, 104, 104, 108, 125, 125, 137, 137, 142, 142, 161, 176, 182, 182, 200, 207, 263], "ζ = 3/4*": [18, 18, 25, 51, 51, 74, 80, 80, 101, 101, 117, 127, 127, 136, 136, 142, 142, 155, 181, 182, 182, 198, 207, 263], "ζ = 9/8*": [26, 26, 37, 43, 43, 62, 86, 86, 97, 97, 126, 128, 128, 136, 136, 142, 142, 148, 182, 182, 185, 196, 208, 263], "ζ = 3/2": [34, 34, 36, 36, 48, 52, 90, 90, 94, 94, 128, 128, 131, 135, 135, 142, 142, 143, 182, 182, 187, 194, 208, 263]}}, "density_of_states": {"bin_width_cm-1": 20, "percent_of_modes": [0, 1, 2, 9, 16, 12, 16, 23, 7, 8, 2, 4, 0, 0]}, "mean_frequency_cm-1": 131, "mean_frequency_by_element_cm-1": {"Sr": 119, "Se": 125, "S": 193}, "debye_temperature_of_the_mean_frequency_K": 250, "widest_gap_cm-1": 0, "zero_point_energy_meV_per_atom": 24.3, "vibrational_free_energy_meV_per_atom": {"50 K": 24, "100 K": 19, "200 K": -4, "298 K": -39, "600 K": -189, "1000 K": -447}, "vibrational_entropy_J_per_K_mol_atoms": {"50 K": 4.4, "100 K": 14.3, "200 K": 29.0, "298 K": 38.4, "600 K": 55.5, "1000 K": 68.2}, "isochoric_heat_capacity_J_per_K_mol_atoms": {"50 K": 9.6, "100 K": 18.6, "200 K": 23.0, "298 K": 24.1, "600 K": 24.7, "1000 K": 24.9}, "isochoric_specific_heat_at_298_K_J_per_g_K": 0.311, "mean_on_site_force_constant_N_per_m": {"Sr": 80, "Se": 78, "S": 73}, "rms_displacement_along_one_axis_at_298_K_Å": {"Sr": 0.093, "Se": 0.093, "S": 0.094}, "rms_displacement_along_one_axis_at_0_K_Å": {"Sr": 0.043, "Se": 0.044, "S": 0.054}, "rms_displacement_by_axis_at_298_K_Å": {"Sr": {"c": 0.094, "perpendicular to c": 0.093}, "Se": {"c": 0.093, "perpendicular to c": 0.093}, "S": {"c": 0.095, "perpendicular to c": 0.094}}}, "structure": {"cell": {"a": 4.373, "c": 42.869}, "sites": [["Sr", "6c", 0, 0, 0.127], ["Sr", "6c", 0, 0, 0.3757], ["Se", "3a", 0, 0, 0], ["Se", "6c", 0, 0, 0.2486], ["S", "3b", 0, 0, 0.5]], "relaxed_in": "r²SCAN+rVV10", "starting_structure": "a calculated one from the Materials Project"}, "ground_state": {"method": "r²SCAN+rVV10", "program": "dft", "energy_above_hull_meV_per_atom": 4, "magnetic_order": "none"}, "notes_on_the_results": {"notes": ["The zone's boundary is listed only where a wave doubles the cell. The softest mode there has 54% of its kinetic energy on Sr and 46% on Se, and moves the atoms mostly perpendicular to c.", "The spectrum has no gap wider than 6 cm⁻¹."]}, "run_times": {"this_property": ["r²SCAN+rVV10 single point (8 atoms, 128 k-points): 7 s on 4 vCPUs (AMD EPYC).", "r²SCAN+rVV10 single point, 32 runs: from 7 s (8 atoms, 128 k-points) to 38 s (16 atoms, 64 k-points) on 16 vCPUs, summing to 8.2 min.", "r²SCAN DFPT permittivity and Born charges with their ground state (8 atoms, 49 k-points, further k-points of its own for the field's response): 29 s on 4 vCPUs (Intel Xeon 6975P-C).", "phonopy, phonon spectrum and thermal properties from given force constants (8 atoms): 2 s on 4 vCPUs (Intel Xeon).", "phonopy, phonon density of states from given force constants (8 atoms): 3 s on 4 vCPUs (Intel Xeon).", "phonopy, phonon dispersion from given force constants (8 atoms): 2 s on 4 vCPUs (Intel Xeon).", "Together these used 2.2 vCPU-hours."]}}